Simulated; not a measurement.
{"formula": "Tb3ReO7", "space_group": "Amm2", "property": "effective masses", "method": {"name": "r²SCAN without spin–orbit coupling or phonons, as the bare bands' conductivity masses, averaged over each edge's carriers at 300 K", "program": "Our DFT code and BoltzTraP2 26.3.1", "known_error": "We have no test on magnets or on bands as narrow as its electrons' and holes', whose masses depend strongly on the functional, and whose real carriers often hop as small polarons."}, "notes": ["A carrier's mass is the harmonic mean over directions.", "The distance to the next band is the least at one k-point, among the states within 0.1 eV of the edge.", "The masses are averaged over magnetic domains.", "Spin–orbit coupling on its heavy atoms can change the masses markedly.", "Real 4f levels, which are left out, can lie within the gap, and then take the place of a band edge.", "The moments are held in their order, which a real crystal may have lost at 300 K. Another order, even of nearly the same energy, can halve or double a heavy mass.", "The remaining notes are on the crystal's structure and ground state.", "Tb is calculated as trivalent, with its 4f electrons held in the core, so their moment and levels are left out. Its PAW file is pslibrary's, regenerated with an added f projector that was set by agreement with VASP.", "Tb's filled 4f level can really lie above the anions' bands, and narrow the gap greatly.", "r²SCAN can choose the wrong magnetic order, or give one to a crystal that really has none."], "caution": "Some of these results are doubtful; see the notes after them.", "values": {"electron_mass_mₑ": 22, "electron_masses_by_direction_mₑ": {"along c": 13, "along b": 26, "along a": 44}, "electron_density_of_states_mass_mₑ": 8.3, "effective_density_of_conduction_states_at_300_K_per_cm3": 6e+20, "distance_to_the_next_conduction_band_of_its_spin_eV": 0.0, "hole_mass_mₑ": 16, "hole_masses_by_direction_mₑ": {"along b": 9.1, "along c": 18, "along a": 39}, "hole_density_of_states_mass_mₑ": 8.5, "effective_density_of_valence_states_at_300_K_per_cm3": 6.2e+20, "distance_to_the_next_valence_band_of_its_spin_eV": 0.21}, "structure": {"cell": {"a": 7.385, "b": 10.467, "c": 7.446}, "sites": [["Tb", "4c", 0.247, 0, 0], ["Tb", "4d", 0, 0.222, 0.3356], ["Tb", "4e", 0.5, 0.2264, 0.749], ["Re", "4c", 0.2517, 0, 0.5435], ["O", "2a", 0, 0, 0.4537], ["O", "2b", 0.5, 0, 0.6489], ["O", "4d", 0, 0.1349, 0.0639], ["O", "4e", 0.5, 0.1323, 0.0239], ["O", "8f", 0.2119, 0.1259, 0.7421], ["O", "8f", 0.2925, 0.135, 0.3796]], "relaxed_in": "r²SCAN", "starting_structure": "a measured one from the Crystallography Open Database"}, "ground_state": {"method": "r²SCAN", "program": "our DFT code", "energy_above_hull_meV_per_atom": 32, "magnetic_order_without_4f_moments": "antiferromagnetic"}, "notes_on_the_results": {"notes": ["The gap of these bands, 0.46 eV, is well under HSE06's, 1.69, but HSE06 can overstate the gaps of such compounds, so either may be the nearer.", "The real crystal may be a metal, without these band edges.", "The magnetic cell is twice as large as the crystal's primitive cell. That folds the bands, so the next band can be the same one, brought from another wavevector.", "The remaining notes are on the crystal's structure and ground state.", "The crystal's relaxation began in space group Cmcm with 22 atoms in the primitive cell, and didn't keep that symmetry.", "Against the structure on which the magnetic orders were first compared, the lowest one's relaxation strains the crystal by up to 2.5% and shifts atoms by up to 0.34 Å.", "Without a U, the gap in r²SCAN of a compound with moments on an open d shell can be several times too narrow.", "The ground state leaves out spin–orbit coupling, which is strong on Re, and can change or remove the moments, and with them the order and any gap."]}, "run_times": {"this_property": ["Our DFT code, r²SCAN single point with band energies, 4 runs (44 atoms, 64 k-points, spin-polarised): from 2.4 min (bands at 33 k-points) to 7.6 min (bands at 320 k-points) on 16 vCPUs, summing to 24 min.", "BoltzTraP2, band interpolation and Boltzmann transport (44 atoms, 12 bands, 92 irreducible k-points): 4 s on 4 vCPUs (Intel Xeon).", "Together these used 6.5 vCPU-hours."]}}